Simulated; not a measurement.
{"formula": "AgIrBr2F4", "space_group": "P-1", "property": "relaxed structure and formation energy", "method": {"name": "r²SCAN", "program": "Our DFT code, and our DFT code for spin–orbit coupling, in r²SCAN's locally collinear form", "known_error": "On oxides and halides in our tests, it missed measured formation enthalpies by 0.07 eV per atom and volumes by 1% on average. Its competing phases and elements may have used any of our builds. Put on one zero, their energies agreed within 0.13 meV per atom in nine of ten, but about one magnetic run in fifty ended in another state."}, "notes": ["The values with spin–orbit coupling rest on a further run, with no atom moved and the spins started along c. All the others leave it out. In our tests on six compounds, our DFT code and VASP differed by 0.01 eV per atom on average in the coupling's effect on the formation energy.", "The hull is built from a list of measured and predicted phases of these elements, in the same method. Most of those were relaxed by a learned potential and then loosely by DFT, which in a few left the potential's cell as it was.", "In our tests the cohesive energies of 22 transition metals missed by 0.4 eV per atom on average, and a compound carries its elements' errors in proportion.", "The states at the Fermi level are averaged over about 0.1 eV.", "A label such as F1 counts that element's sites, in the structure's order.", "The crystal's structure is within 0.1 Å of space group C2/m.", "The formation energy is relative to fcc Ag, fcc Ir, solid Br₂ and F₂ molecules.", "Our list of phases has no other structure of this formula, so none was compared.", "Without a U, r²SCAN can turn an insulating oxide or halide with moments into a metal.", "The magnetic orders were compared without spin–orbit coupling, which is strong on Ir, and can change which is lowest.", "r²SCAN can give a metal moments that are too large, or that the real one lacks, and can choose the wrong order."], "values": {"formation_energy_eV_per_atom": -1.175, "energy_above_hull_meV_per_atom": 7, "cohesive_energy_eV_per_atom": 3.2, "band_gap_eV": 0.0, "states_at_fermi_level_per_eV_per_atom": 0.34, "unenhanced_sommerfeld_coefficient_mJ_per_K2_per_mol_of_atoms": 0.81, "density_g_per_cm3": 6.12, "volume_Å3_per_atom": 18.18, "magnetic_order": "antiferromagnetic", "kind_of_order_is_decided_in_this_method": true, "net_moment_μB_per_formula_unit": 0.0, "formation_energy_with_spin_orbit_eV_per_atom": -1.192, "band_gap_with_spin_orbit_eV": 0.0, "states_at_fermi_level_with_spin_orbit_per_eV_per_atom": 0.31, "dimensions_of_bonding": 3, "is_polar": false, "nearest_neighbours_Å": {"Ir–F": 1.92, "Ir–Br": 2.44, "Ag–F": 2.5}, "neighbours": {"Ag": "4 F (2 at 2.50 and 2 at 2.52 Å) and 2 Br at 2.64 Å [AgF₄Br₂ octahedron, uneven bonds, angles 77 to 103°]", "Ir": "4 F at 1.92 Å and 2 Br at 2.44 Å [IrF₄Br₂ octahedron]", "Br": "1 Ir at 2.44 Å and 1 Ag at 2.64 Å (Ir–Br–Ag 114°)", "F1": "1 Ir at 1.92 Å and 1 Ag at 2.50 Å (Ir–F–Ag 143°)", "F2": "1 Ir at 1.92 Å and 1 Ag at 2.52 Å (Ir–F–Ag 144°)"}, "lowest_mixture_of_other_formulas": [{"formula": "AgIrF6", "space_group": "R-3", "share_of_atoms": 0.667, "formation_energy_eV_per_atom": -1.606, "structure_is_from": "OQMD"}, {"formula": "Ag3IrBr8", "space_group": "R-3m", "share_of_atoms": 0.167, "formation_energy_eV_per_atom": -0.387, "structure_is_by_analogy": true}, {"formula": "IrBr3", "space_group": "C2/m", "share_of_atoms": 0.111, "formation_energy_eV_per_atom": -0.416, "structure_is_from": "the Materials Project"}, {"formula": "Br2", "share_of_atoms": 0.056}], "energy_above_that_mixture_meV_per_atom": 7}, "structure": {"cell": {"a": 5.142, "b": 6.071, "c": 5.871, "alpha": 90.78, "beta": 112.78, "gamma": 117.63}, "sites": [["Ag", "1a", 0, 0, 0], ["Ir", "1g", 0, 0.5, 0.5], ["Br", "2i", 0.2687, 0.7454, 0.2529], ["F", "2i", -0.0091, 0.7874, 0.627], ["F", "2i", 0.4204, 0.6256, 0.7832]], "relaxed_in": "r²SCAN", "before_relaxation": {"source": "a calculated one, made by putting other elements into a structure from the Materials Project or the Crystallography Open Database and relaxing it with the learned potential PET-OMat", "space_group": "P-1", "cell": {"a": 5.63, "b": 5.86, "c": 6.142, "alpha": 90.51, "beta": 114.94, "gamma": 117.9}, "sites": [["Ag", "1a", 0, 0, 0], ["Ir", "1g", 0, 0.5, 0.5], ["Br", "2i", 0.2448, 0.7416, 0.2592], ["F", "2i", 0.0768, 0.829, 0.6693], ["F", "2i", 0.3981, 0.5796, 0.7569]]}}, "notes_on_the_results": {"notes": ["DFT reaches this structure both by itself and after a learned potential has taken the relaxation's first steps. No distortion of lower symmetry was looked for, except any that an order of spins or orbitals brings, so the crystal may be unstable against one.", "Through its 2 Br and 4 F, Ag shares corners with 6 Ir. Through its 2 Br and 4 F, Ir shares corners with 6 Ag.", "The spins' common axis was held where it started, and another may be lower in energy.", "With spin–orbit coupling, Ir's spin density can point many ways within each atom, and r²SCAN has no unique form for that. The run with it takes the locally collinear form, which follows the spin's direction at each point. The gap and Ir's spin can depend strongly on that choice, and on the code. The projected form, which is our DFT code's default and takes only the spin along one axis, tends to give narrower gaps, and the multicollinear form wider ones. None is known to be the most accurate. We haven't tested this form's energies or densities of states against another code."]}, "run_times": {"relaxation_and_ground_state": ["Our DFT code, r²SCAN single point, 3 runs (8 atoms): from 15 s (60 k-points, spin-polarised) to 18 s (210 k-points, light settings) on 4 vCPUs (Intel Xeon), summing to 51 s.", "Our DFT code, r²SCAN single point, 21 runs (spin-polarised, light settings): from 6 s (8 atoms, 210 k-points) to 31 s (16 atoms, 112 k-points) on 16 vCPUs, summing to 4.5 min.", "Our DFT code, r²SCAN relaxation, 10 runs: from 9 s (8 atoms, 120 k-points, spin-polarised, 2 steps) to 1.8 min (8 atoms, 640 k-points, spin-polarised, 6 steps) on 16 vCPUs (Intel Xeon), summing to 9.5 min.", "Our DFT code, r²SCAN single point with band energies (16 atoms, 320 k-points, bands at 427 k-points, spin-polarised): 97 s on 16 vCPUs (Intel Xeon).", "Our DFT code, r²SCAN single point (16 atoms, 75 k-points, with the density of states on a finer mesh, spin-polarised): 41 s on 16 vCPUs (Intel Xeon).", "Our DFT code, r²SCAN+SOC single point (16 atoms, 75 k-points, with the density of states on a finer mesh): 5.7 min on 16 vCPUs (Intel Xeon).", "Together these used 5.9 vCPU-hours."]}}